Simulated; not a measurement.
{"property": "binding energies and charge levels of a defect pair", "host": "bixbyite In₂O₃", "formula": "In2O3", "space_group": "Ia-3", "defect": "Mg on a site of In next to Zr on a site of In", "symbol": "Mg_In–Zr_In", "method": "The defects' values and the gaps are calculated by DFT, and not measured. The main ones are the hybrid HSE06's, with PBE0's and r²SCAN's beside them where those were obtained. The program is the DFT code (and for some runs version 0.2.0), a plane-wave PAW code, at 420 eV, with one mean-value k-point in each supercell. In every functional the cell is held at r²SCAN's lattice, and the host's sites and the distances between them are r²SCAN's. At each charge r²SCAN relaxed many starts in the small cell (sites, bonds made or broken, spins and random moves), and the best of those in the main cell. HSE06 then relaxed the best few at the charges that might be stable, with further starts where a carrier might settle on one atom. PBE0, whose gap is wider, relaxed HSE06's lowest states again. Charged cells have Kumagai and Oba's correction (Phys. Rev. B 89, 195205), by our own code, with the static permittivity. Band edges are the perfect crystal's in the same functional, a hybrid's from a coarse mesh plus r²SCAN's change to a fine one, and they aren't shifted to the measured gap. As a check of the size, r²SCAN's lowest structures were relaxed again in the large cell. There is no spin–orbit coupling, dispersion term or vibrational energy. Each run's spin is collinear and fixed. Open shells with no net spin were tried only on dangling bonds in a covalent crystal, or where some moments had turned over by themselves. Holes on separate anions were mostly tried only with parallel spins, so their net spin is undecided.", "known_error": "Against 60 measured levels of pairs, most of them in Si and none a deep one in an oxide, this method's HSE06 missed by 0.09 eV on average and by at most 0.42, so close levels or spins may be in the wrong order, and 14 of the 60 came out metastable or at or beyond a band's edge. Against 18 measured binding energies HSE06 missed by 0.21 eV on average and by at most 0.74, nearly always binding too strongly. Other functionals' values weren't checked against measurements. Levels in wide-gap oxides and nitrides are probably less sure, since they move with the share of exact exchange. The large cell moved about 95% of r²SCAN's levels and bindings by 0.09 eV or less, though it tends to move a layered host's further. Searching 61 defects again, with three times the random moves, found a lower state in HSE06 for 5 of them, by 0.2 to 0.5 eV, and at 7 of 183 stable charges.", "definitions": "The two parts are nearest neighbours of their kinds of site, and an interstitial lies beside its partner or on an atom beside it. A binding energy is the separate parts' energy less the pair's, so it's positive where they attract. At a fixed charge the parts share it in the cheapest way that their counted states allow, which may leave a hole (h⁺) or an electron (e⁻) to the crystal. At a given Fermi level each has its own stable charge, and electrons come and go at that level. A neutral defect is the lowest of its neutral state and its charged ones with their carriers given to the crystal, at the band's edge or self-trapped. Each charge has the lowest sites, shape and spin that were found for it, so a level may join states on unlike sites. Levels are thermodynamic. Stable charges, structures and unlabelled values are HSE06's. A level at or just beyond an edge is of a localised state, and may lie inside the real gap, above all where HSE06's is too narrow. Another functional's values are for the same charges, from its own valence band, and may lie outside its own gap. They're left out where no such state was obtained in it, or its lowest isn't counted. A state isn't counted if a carrier has over 30% of its weight spread on the far half of the atoms, so shallow, hydrogen-like levels are missing, and such a donor or acceptor shows as charged across the gap. Nor is one in which the host breaks down at an extreme charge, by joining its anions with more holes than the parts bring or by further atoms leaving their sites, though most that have a milder charge's shape do count, as do most pairs with v_O at +2. Such states weren't searched in full. A state's energy is its cell's less the perfect cell's, with its electrons exchanged at the valence band's top and no reservoir for its atoms. Its nearest atoms are in Å from its middle. An atom's moment is the spin in its share of the cell, which can be a neighbour's dangling bond's. A small v is a vacancy.", "notes_with_values_in_HSE06_unless_they_name_another_method": ["Some of these results are doubtful; see the notes after them."], "band_gap_eV": {"HSE06": 2.6, "PBE0": 3.3, "r2SCAN": 1.66}, "binding_energies": {"at_fixed_charge": [{"reaction": "Mg_In(0) + Zr_In(+1) → Mg_In–Zr_In(+1)", "binding_eV": {"HSE06": 0.13, "PBE0": 0.13, "r2SCAN": 0.2, "r2SCAN_in_the_large_cell": 0.21}}, {"reaction": "Mg_In(-1) + Zr_In(+1) → Mg_In–Zr_In(0)", "binding_eV": {"HSE06": 0.48, "PBE0": 0.48, "r2SCAN": 0.48, "r2SCAN_in_the_large_cell": 0.47}}], "by_fermi_level_in_HSE06": [{"fermi_level": "the host's own trapped hole's", "reaction": "Mg_In(+1) + Zr_In(+1) + e⁻ → Mg_In–Zr_In(+1)", "doubt": "Undecided, since in HSE06 it would move by -1.6 eV with the rearranged states that aren't counted.", "binding_eV": {"HSE06": -0.12}}, {"fermi_level": "mid-gap", "reaction": "Mg_In(-1) + Zr_In(+1) → Mg_In–Zr_In(0)", "binding_eV": {"HSE06": 0.48}}, {"fermi_level": "the conduction band's bottom", "reaction": "Mg_In(-1) + Zr_In(+1) → Mg_In–Zr_In(0)", "binding_eV": {"HSE06": 0.48}}], "between_neutral_defects_in_HSE06": {"binding_eV": {"HSE06": 2.32}, "with_their_carriers_in_the_crystal": ["Zr_In(+1)"]}}, "stable_charges_in_HSE06": [1, 0], "charge_transition_levels": [{"transition": "(+1/0)", "above_valence_band_eV": {"HSE06": 0.41, "PBE0": 0.79, "r2SCAN": -0.06, "r2SCAN_in_the_large_cell": -0.05}, "below_conduction_band_in_HSE06_eV": 2.19}], "parts_alone": {"Mg_In": {"stable_charges_in_HSE06": [1, 0, -1], "charge_transition_levels": [{"transition": "(+1/0)", "above_valence_band_eV": {"HSE06": 0.36, "PBE0": 0.74, "r2SCAN": -0.05, "r2SCAN_in_the_large_cell": -0.04}, "below_conduction_band_in_HSE06_eV": 2.25}, {"transition": "(0/-1)", "above_valence_band_eV": {"HSE06": 0.76, "PBE0": 1.14, "r2SCAN": 0.22, "r2SCAN_in_the_large_cell": 0.22}, "below_conduction_band_in_HSE06_eV": 1.84}]}, "Zr_In": {"stable_charges_in_HSE06": [1], "charge_transition_levels": []}}, "states": [{"method": "HSE06", "charge": 1, "stable_for_fermi_levels_eV": [0.0, 0.41], "net_spin_μB": 1, "structure": "One Mg lies on a 6-fold site of In, with 6 O at 2.12 to 2.20 Å. One Zr lies on a 6-fold site of In, with 6 O at 2.05 to 2.20 Å. Those two atoms are 3.25 Å apart. Its largest moments, in μB, are 0.78 on O.", "energy_eV": {"HSE06": 5085.415}, "of_which_Kumagai_Oba_correction_eV": 0.062, "nearest_atoms": ["Mg 1.23 -1.07 -0.03", "Zr -1.23 1.07 0.03", "O 0.23 0.38 1.29", "O -0.19 2.62 -0.88", "O -2.33 2.61 0.95", "O 2.25 -2.49 -1.21", "O -0.10 -0.10 -1.37", "O -2.77 0.38 -1.25", "O 2.66 0.25 -0.92", "O -0.13 -2.42 0.99", "O 2.49 -1.88 1.57", "O -2.44 -0.10 1.43"], "next_state_found": {"method": "HSE06", "higher_by_eV": {"HSE06": 0.12}, "net_spin_μB": 1, "structure": "One Mg lies on a 6-fold site of In, with 6 O at 2.07 to 2.27 Å. One Zr lies on a 6-fold site of In, with 6 O at 2.06 to 2.15 Å. Those two atoms are 3.26 Å apart. Its largest moments, in μB, are 0.76 on O and 0.16 on O."}}, {"method": "HSE06", "charge": 0, "stable_for_fermi_levels_eV": [0.41, 2.6], "net_spin_μB": 0, "structure": "One Mg lies on a 6-fold site of In, with 6 O at 2.12 to 2.26 Å. One Zr lies on a 6-fold site of In, with 6 O at 2.05 to 2.20 Å. Those two atoms are 3.33 Å apart.", "energy_eV": {"HSE06": 5085.825}, "of_which_Kumagai_Oba_correction_eV": 0, "nearest_atoms": ["Mg 1.26 -1.09 -0.01", "Zr -1.26 1.09 0.01", "O 0.20 0.42 1.29", "O -0.24 2.65 -0.90", "O -2.38 2.63 0.93", "O 2.18 -2.46 -1.33", "O -0.14 -0.07 -1.39", "O 2.56 -2.00 1.41", "O -2.82 0.41 -1.27", "O 2.62 0.28 -0.95", "O -0.18 -2.37 0.96", "O -2.48 -0.07 1.41"], "next_state_found": {"method": "HSE06", "higher_by_eV": {"HSE06": 0.04}, "net_spin_μB": 0, "structure": "One Mg lies on a 6-fold site of In, with 6 O at 2.06 to 2.34 Å. One Zr lies on a 6-fold site of In, with 6 O at 2.05 to 2.19 Å. Those two atoms are 3.35 Å apart."}}], "search": {"charges_tried": [-2, -1, 0, 1, 2], "r2SCAN_relaxations_in_the_small_cell": 219, "r2SCAN_relaxations_in_the_main_cell": 14, "HSE06_relaxations": 13}, "host_crystal": {"lattice": "relaxed in r²SCAN", "primitive_cell_Å": ["5.0785 5.0785 5.0785", "5.0785 -5.0785 -5.0785", "-5.0785 5.0785 -5.0785"], "atoms_Å": ["In 0.0000 0.0000 0.0000", "In 0.0000 5.0785 0.0000", "In 0.0000 0.0000 -5.0785", "In 5.0785 0.0000 0.0000", "In -2.1945 5.0785 -2.5393", "In 7.2731 0.0000 -2.5393", "In 2.1945 0.0000 -2.5393", "In 2.8840 5.0785 -2.5393", "In 2.5393 2.8840 0.0000", "In 2.5393 2.1945 -5.0785", "In 7.6178 2.1945 0.0000", "In -2.5393 2.8840 -5.0785", "In 0.0000 2.5393 -7.2731", "In 5.0785 2.5393 2.1945", "In 5.0785 2.5393 -2.8840", "In 0.0000 2.5393 -2.1945", "O 0.9685 1.4232 -3.7361", "O 4.1100 3.6553 -1.3424", "O -0.9685 3.6553 -3.7361", "O 6.0471 1.4232 -1.3424", "O 0.9685 8.7339 -1.3424", "O 4.1100 -3.6553 -3.7361", "O -0.9685 6.5017 -1.3424", "O 6.0471 -1.4232 -3.7361", "O 1.3424 6.0471 -3.6553", "O 3.7361 -0.9685 -1.4232", "O 1.3424 4.1100 -1.4232", "O 3.7361 0.9685 -3.6553", "O 3.7361 6.0471 3.6553", "O 1.3424 -0.9685 -8.7339", "O 3.7361 4.1100 1.4232", "O 1.3424 0.9685 -6.5017", "O 1.4232 6.4210 0.9685", "O 3.6553 -1.3424 -6.0471", "O 3.6553 6.4210 -0.9685", "O 1.4232 -1.3424 -4.1100", "O 3.6553 3.7361 -4.1100", "O 1.4232 1.3424 -0.9685", "O 1.4232 3.7361 -6.0471", "O 3.6553 1.3424 0.9685"], "static_permittivity_in_r2SCAN_xx_yy_zz": [10.5, 10.5, 10.5], "supercells": {"small": {"atoms": 80, "nearest_image_Å": 10.2}, "main": {"atoms": 160, "nearest_image_Å": 14.4, "matrix": [[-1, 1, 0], [-1, -1, -2], [-1, -2, -1]], "k_point": [-0.02, 0.52, -0.25]}, "large": {"atoms": 320, "nearest_image_Å": 17.6}}}, "notes_on_the_results": {"notes_with_values_in_HSE06_unless_they_name_another_method": ["Mg_In(+1) has a state in which atoms of the host have joined or left their sites to take the further holes, which isn't counted. It would lie under the less positive charges for a Fermi level below 1.19 eV. The state that is given lies 1.26 eV above it.", "Mg_In(+2) has a state in which atoms of the host have joined or left their sites to take the further holes, which isn't counted. It would lie under the less positive charges for a Fermi level below 0.95 eV.", "In HSE06 the host traps a hole by itself, 0.11 eV from the band's edge, so a further one that a defect holds no more than 0.05 eV deeper isn't counted."]}, "run_times": ["search of many r²SCAN relaxations, four at a time, in the small cell, 8 runs (80 atoms): 466 to 2,053 s each on 16 vCPUs (AMD EPYC).", "r²SCAN relaxation, in the main cell, 15 runs: 64 to 354 s each on 8 vCPUs (AMD EPYC).", "HSE06 band edges, in the primitive cell (40 atoms): 15 s on 32 vCPUs (AMD EPYC).", "r²SCAN band edges, in the primitive cell, 2 runs (40 atoms): 7 to 12 s each on 32 vCPUs (AMD EPYC).", "HSE06 relaxation, in the main cell, 14 runs: 6 to 40 s each on one H100.", "r²SCAN relaxation, in the large cell: 54 s on 32 vCPUs (AMD EPYC).", "r²SCAN relaxation, in the large cell, 2 runs: 7 to 11 s each on one H100.", "PBE0 relaxation, in the main cell, 4 runs: 6 to 12 s each on one H100.", "PBE0 band edges, in the primitive cell (40 atoms): 12 s on 32 vCPUs (AMD EPYC)."]}